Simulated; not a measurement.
{"formula": "Mg2Co3Si", "space_group": "R-3m", "property": "magnetocrystalline anisotropy and orbital moments", "method": {"name": "r²SCAN with spin–orbit coupling, in the projected form, by second variation, summed by tetrahedra, without the spins' canting", "program": "dft", "known_error": "On 20 ferromagnetic metals in our tests, given their measured structures and orders, it had the measured easy direction for 16 and the anisotropy constant within a factor of two for 10, but another order can reverse its sign. r²SCAN has no unique form for spins that can tilt. On 60 random magnets with small cells, in the DFT code but with smearing, older PAW data and coarser k-meshes, the spin–orbit part in its multicollinear form, which we trust less, differed from the projected form's by a median of 21%, and had the other sign for 6."}, "notes": ["The anisotropy is for 0 K, and includes the dipolar energy. We haven't tested the orbital moments against measurements.", "The remaining notes are on the crystal's structure and ground state.", "r²SCAN can give a metal moments that are too large, or that the real one lacks, and can choose the wrong order."], "caution": "The crystal's structure or ground state is in some doubt; see the notes after the results.", "structure": {"cell": {"a": 4.882, "c": 11.549}, "sites": [["Mg", "6c", 0, 0, 0.3775], ["Co", "9d", 0.5, 0, 0.5], ["Si", "3a", 0, 0, 0]], "relaxed_in": "r²SCAN", "starting_structure": "a calculated one, made by putting other elements into a structure from the Materials Project or the Crystallography Open Database and relaxing it with the learned potential PET-OMat"}, "values": {"anisotropy_constant_MJ_per_m3": 1.6, "anisotropy_energy_meV_per_magnetic_atom": 0.27, "easy_axis": "c", "direction_is_clear_of_the_k_point_error": true, "orbital_moments_μB": {"spins along c": {"Co": 0.086}, "spins along a": {"Co": 0.061}}}, "ground_state": {"method": "r²SCAN", "program": "dft", "energy_above_hull_meV_per_atom": 0, "magnetic_order": "antiferromagnetic", "kind_of_order_is_decided_in_this_method": false}, "notes_on_the_results": {"notes": ["In the calculated order, spins are parallel out to 2.44 Å, and opposed in all of the Co–Co pairs at 4.10 Å and in none at 4.23 Å. The real crystal's pattern can be another.", "Spin–orbit coupling is added to the collinear state by second variation. In r²SCAN the spin moments within atomic spheres are Co ±1.58 μB.", "The easy axis is c. Spins at right angles to it, along a, cost 0.265 meV per magnetic atom more, so K = 1.60 MJ/m³, to within about 0.02 from the k-points and how they are summed.", "In meV per magnetic atom, the energy along a less that along c is made of +0.311 from spin–orbit coupling in second variation with smearing, +0.001 from removing the smearing and −0.046 from the dipolar fields between the atoms (without a sample's shape). Half the change in each element's spin–orbit energy is Mg −0.001, Co +0.310, Si −0.001. That splits what two elements cause together equally between them, and would add up to the first part if second order were exact.", "Orbital moments are means over a site's atoms, projected on orthogonalised (Löwdin) atomic orbitals, in second variation, and positive where parallel to the atom's spin.", "The dipolar part is summed over the spin density of the run without spin–orbit coupling. It leaves out each atom's field on itself, taking an atom to be all the points that lie nearest to it.", "In its projected form, r²SCAN sees the spin density only along the direction that is being tested, so a tilt of the spins away from that direction has no exchange field. Symmetry lets the spins cant when they lie along some of these directions. The projected form leaves out the energy of that canting, which can exceed the whole anisotropy, and reverse its sign.", "The finest k-mesh has 2,048 points. The directions' energies are summed on it by tetrahedra, which have no smearing but converge more slowly with the k-mesh. The density, the spin and orbital moments and the elements' shares have a Gaussian smearing of 0.1 eV. The PAW data and the cutoff, of 561 eV, are the defaults of the DFT code.", "The remaining notes are on the crystal's structure and ground state.", "The magnetic order is undecided, since the lowest states are too close to rank with confidence."]}, "run_times": {"this_property": ["r²SCAN single point (12 atoms, 256 k-points, spin-polarised): 25 s on 4 vCPUs (Intel Xeon).", "NumPy and SciPy, dipolar sum over the spin density: 5 s on 4 vCPUs (Intel Xeon).", "r²SCAN single point with force-theorem magnetic anisotropy, continued from the converged state (12 atoms, 256 k-points, 2,048-point k-mesh for the non-self-consistent bands, spin-polarised): 4.0 min on 4 vCPUs (Intel Xeon).", "Together these used 18 vCPU-minutes."]}}